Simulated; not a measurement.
{"formula": "Fe2VAl", "space_group": "P4/mmm", "property": "Bader charges", "method": {"name": "r²SCAN, with Bader's analysis of the density", "program": "our DFT code", "known_error": "In our tests on over 100 crystals, our DFT code's and VASP's mean charges of an element differed by 0.01 e in the median, and by about 0.3 e at most, in perchlorates, where our DFT code's match a calculation with all the electrons."}, "notes": ["A Bader charge is not an oxidation state: in a salt it's usually smaller, and in an alloy it also counts how the atoms share the space.", "Our own script averages the atoms' charges, and gives any maximum of the density on a bond between two like atoms of a non-metal or metalloid to those atoms.", "Electrons between the atoms, as in an electride, count as an atom's unless the density has a maximum there.", "The remaining notes are on the crystal's structure and ground state.", "r²SCAN puts the magnetic metals Cr, Fe and Co too low in energy beside many of their compounds, so one that has been made can seem unstable, most of all where that element is among its competing phases."], "caution": "The crystal's structure or ground state is in some doubt; see the notes after the results.", "structure": {"cell": {"a": 2.838, "c": 5.663}, "sites": [["Fe", "2g", 0, 0, 0.2389], ["V", "1c", 0.5, 0.5, 0], ["Al", "1d", 0.5, 0.5, 0.5]], "relaxed_in": "r²SCAN", "starting_structure": "a calculated one from the Open Quantum Materials Database"}, "values": {"mean_charges_e": {"Fe": -1.44, "V": 1.0, "Al": 1.89}, "mean_basin_volumes_Å3": {"Fe": 15.6, "V": 9.0, "Al": 5.5}}, "ground_state": {"method": "r²SCAN", "program": "our DFT code", "energy_above_hull_meV_per_atom": 64, "magnetic_order": "antiferromagnetic", "kind_of_order_is_decided_in_this_method": false}, "notes_on_the_results": {"notes": ["The remaining notes are on the crystal's structure and ground state.", "The crystal lies 64 meV per atom above another structure of this formula, one from the Materials Project in space group Fm-3m.", "The magnetic order is undecided, since the lowest states are too close to rank with confidence. DFT often gives a metal weak moments that the real one lacks, so this one's may not be real."]}, "run_times": {"this_property": ["Our DFT code, r²SCAN single point with Bader charges (8 atoms, 2,304 k-points, spin-polarised): 44 s on 16 vCPUs (Intel Xeon)."]}}